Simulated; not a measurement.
{"molecule": "GaClBr2", "what": "The cross section and rate for the ionisation of dibromochlorogallium by electrons, with its polarisability, in the gas", "formula": "Br2ClGa", "about": "Each species is calculated as one molecule in vacuum, in its lowest form found. Molecules are chosen to fill series, and some have never been made.", "series": ["The ions of MClBr2, in the gas", "The ions of GaBr2X, in the gas", "The ions of GaClX2, in the gas", "The ions of GaCl₃₋ₙBrₙ, in the gas", "The ions of GaClBrₙ, in the gas"], "method": {"structure": "The lowest form found of the neutral, a singlet, from starts that the learned potential OrbMol-v2 proposed. It was relaxed in ωB97X-D3(BJ), in PySCF.", "cross_section": "The binary-encounter-Bethe (BEB) model of Kim and Rudd (Phys. Rev. A 50, 3954), a formula with no fitted constant, on the binding and kinetic energies of Hartree–Fock orbitals from PySCF 2.15.1. Those are in def2-TZVP. The level with the largest share (94%) of the orbital that ωB97X-D3(BJ)'s ion lacks is moved to ωB97M-V's vertical ionisation energy, as is any that lies above that, and the others keep Hartree–Fock's energies, which are often too deep. The rates depend strongly on those levels, so they're rougher than the peak. It's the total over all the ions that a collision gives, but leaves out excitation followed by autoionisation. Orbitals of like energies are listed together. Atoms beyond Ne have that basis uncontracted, and SBKJC core potentials, after Huo and Kim (Chem. Phys. Lett. 319, 576). Ionisation from those cores is left out.", "on_G₀W₀'s_levels": "The same sum, on ωB97X-D3(BJ)'s orbitals in that basis, with their binding energies from PySCF's G₀W₀ (density-fitted, by analytic continuation), and with no level moved. Each estimates a band of the photoelectron spectrum, without spin–orbit coupling, though beyond about 20 eV a real band often breaks up into satellites. Levels that DFT puts deeper than 40 eV only keep DFT's energies, and are marked so. A level's make-up is Löwdin's, in the free atoms' orbitals.", "dipole_and_polarisability": "ωB97M-V without its VV10 term, in PySCF, with all electrons in x2c-TZVPPall and diffuse functions. The polarisability is the electronic part alone, from the dipole in small static fields."}, "checks_against_measurements": ["On 13 measured peak cross sections of main-group molecules (etchants, CO2 and halides of Si, Ga, Ge and Sn), BEB on Hartree–Fock's levels is off by a mean of 1.54 Å² (20.6%), and it misses the limits that were set beforehand (20% in values, 50% in their differences, and 85% of those with the right sign). Its mean signed error is -9.8%, and its largest is 3.71 Å². Its differences between related molecules are 38% off, and 10 of the 11 that are clearly not zero have the right sign. On those 13, BEB on G₀W₀'s levels is off by 22.7%, and misses the limits too. On 7 more (alcohols, oxides of nitrogen and C2H2), which are too few to judge, the two are off by 12.5% and 20.6%, or 16.1% and 19.5% with a rough value for SiMe4.", "The rates, and the cross sections away from the peak, aren't checked.", "On 240 measured photoelectron bands up to 20 eV, of 50 small closed-shell molecules with no metal (matched in order), G₀W₀ is off by a mean of 0.24 eV (1.6%) and at most 1.0 eV, which passes the limit of 3% that was set beforehand. On 58 measured first bands of closed shells, many with heavy atoms, G₀W₀ is off by a mean of 0.15 eV (1.3%) and at most 0.5 eV, which passes the limit of 3% that was set beforehand. Radicals' aren't checked.", "On 16 measured polarisabilities (of hydrides, halides, three metallocenes and OsO4), ωB97M-V is off by a mean of 0.31 Å³ (3.6%), which passes the limit of 6% that was set beforehand, as do its trends. It had no case like this one, so this counts as unchecked."], "vertical_ionisation_energy_eV": {"ωB97M-V": 11.07, "PBE0-D3(BJ)": 10.68, "r²SCAN-D4": 10.45, "B2GP-PLYP-D3(BJ)": 10.95, "CCSD(T)": 11.1}, "Hartree–Fock_orbitals_[binding_eV,kinetic_eV,electrons]": [[11.7, 19.6, 2, "moved to the ionisation energy"], [11.9, 19.1, 2], [12.1, 21.7, 2], [12.3, 19.1, 2], [12.6, 26.1, 2], [13.4, 21.7, 2], [13.9, 20.3, 2], [14.1, 23.1, 2], [16.8, 21.1, 2], [28.4, 21.1, 4], [29.8, 27.6, 2], [34.6, 346.4, 10], [125.8, 166.7, 6], [181.7, 88.5, 2]], "BEB_cross_section_Å²": {"12 eV": 0.131, "15 eV": 1.92, "20 eV": 5.32, "30 eV": 9.42, "50 eV": 12.5, "70 eV": 12.9, "100 eV": 12.3, "200 eV": 9.57, "500 eV": 5.63, "1000 eV": 3.45}, "its_peak": {"eV": 68, "Å²": 12.9}, "BEB_rate_coefficient_for_Maxwellian_electrons_m³_per_s": {"kT = 2 eV": {"value": 2.5e-16, "with_the_methods'_highest_and_lowest_ionisation_energies": [2.4e-16, 2.8e-16]}, "kT = 3 eV": {"value": 2.4e-15, "with_the_methods'_highest_and_lowest_ionisation_energies": [2.4e-15, 2.7e-15]}, "kT = 5 eV": {"value": 1.8e-14, "with_the_methods'_highest_and_lowest_ionisation_energies": [1.8e-14, 1.9e-14]}, "kT = 10 eV": {"value": 9.4e-14, "with_the_methods'_highest_and_lowest_ionisation_energies": [9.4e-14, 9.7e-14]}}, "on_G₀W₀'s_levels": {"G₀W₀_levels_[binding_eV,kinetic_eV,electrons,make-up]": [[11.3, 20.0, 4, "98% Br 4p"], [11.5, 23.6, 2, "88% Br 4p"], [11.7, 20.9, 2, "70% Br 4p, 26% Cl 3p"], [11.9, 28.2, 2, "64% Cl 3p, 34% Br 4p"], [12.7, 21.1, 2, "68% Cl 3p"], [13.2, 20.6, 2, "55% Br 4p, 28% Cl 3p"], [13.4, 24.1, 2, "45% Cl 3p, 39% Br 4p"], [15.9, 22.0, 2, "33% Br 4p, 29% Ga 4s"], [24.4, 49.8, 2, "77% Br 4s"], [24.6, 59.5, 2, "53% Br 4s, 22% Cl 3s"], [25.4, 74.1, 2, "47% Cl 3s, 24% Br 4s"], [28.3, 305.3, 6, "87% Ga 3d"], [28.3, 354.4, 4, "100% Ga 3d"], [107.5, 165.6, 6, "100% Ga 3p", "DFT's"], [158.4, 87.9, 2, "100% Ga 3s", "DFT's"]], "BEB_cross_section_Å²": {"12 eV": 0.27, "15 eV": 2.47, "20 eV": 6.1, "30 eV": 10.4, "50 eV": 13.5, "70 eV": 13.9, "100 eV": 13.3, "200 eV": 10.3, "500 eV": 6.13, "1000 eV": 3.77}, "its_peak": {"eV": 66, "Å²": 13.9}, "BEB_rate_coefficient_for_Maxwellian_electrons_m³_per_s": {"kT = 2 eV": 3.2e-16, "kT = 3 eV": 3e-15, "kT = 5 eV": 2.1e-14, "kT = 10 eV": 1.1e-13}, "agreement": "Its first level, at 11.18 eV, is within 1% of ωB97M-V's vertical ionisation energy without its spin–orbit shift. Its peak is 8% above that on Hartree–Fock's levels, and its rate at kT = 3 eV is 22% above theirs."}, "in_ωB97M-V": {"dipole_moment_D": 0.36, "mean_polarisability_Å³": 12.6}, "atoms_in_ωB97X-D3(BJ)_Å": "Ga 0.000 0.000 0.000; Cl -0.621 -1.899 -0.687; Br -0.829 1.854 -0.962; Br 1.486 0.140 1.679", "run_times": ["ωB97X-D3(BJ) relaxations of a neutral species, with its vibrations, and its single points in four functionals and with spin–orbit coupling, and its ions at that structure, its Hartree–Fock orbitals and its dipole in small fields, in PySCF (4 atoms): 532 s on 4 vCPUs (AMD EPYC).", "ωB97X-D3(BJ) single points of a neutral and its cation, with the neutral's Hartree–Fock orbitals and G0W0 levels, in PySCF (4 atoms): 107 s on 4 vCPUs (AMD EPYC)."]}